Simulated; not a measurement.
{"property": "core-level binding energies and their shifts (XPS)", "surface": "bare Cu₂O(111)", "species": "MeOH (methanol), adsorbed whole. Its O is bonded to 1 Cu of the surface. It donates 1 hydrogen bond.", "structure_from": "r²SCAN+rVV10 in our DFT code relaxed it, after a search with a learned potential. It's the lowest structure found in which the adsorbate stays whole, and its reactions, which may lead lower, weren't searched for. In that functional it lies at -1.21 eV from the clean slab and the free adsorbate.", "series": ["Core levels after adsorption of water and the alcohols, ROH, on bare Cu₂O(111), changing the group R", "Core levels after adsorption of MeOH on bare oxides, changing the oxide"], "slab": "The slab was cut from the bulk crystal, with 4 trilayers, of which the lowest 2 are held. Its back is bare and relaxed. Here its cell has 33 O, 64 Cu, C and 4 H in all, on 1.24 nm², which makes 0.81 of the added species per nm². This is the stoichiometric face, whose singly bonded Cu have sunk sideways, 1.6 Å from their sites, and move easily. A face without them may be more stable, and wasn't tried. The clean face is metastable, as a rearranged form of a slab of 96 atoms lies about 0.1 eV lower in r²SCAN+rVV10.", "definition": "A binding energy is the energy that takes one electron out of that atom's core shell, with the other electrons relaxed and the nuclei held, as in the main line of an X-ray photoelectron spectrum (XPS). It counts from the clean face's vacuum level, with the substrate's own lines held where they are on the clean face, as spectra are aligned in practice. A measured spectrum counts from the sample's Fermi level, and so lies several eV lower, so it's the distances between the lines here, the substrate's included, that compare with one. A shift is this line less the other, so that a positive one is a higher binding energy. Its initial-state part is the change in the depth of the shell's Kohn–Sham level without a hole, and its final-state part is the rest, which is negative where the hole is better screened. Satellites, multiplets and vibrations are left out.", "method": "Plane-wave PAW DFT in VASP 6.6.1, in r²SCAN, HSE06 and PBEsol, all on that one structure, with a cutoff of 450 eV, real-space projectors, Gaussian smearing of 0.05 eV, the Γ point, and the Coulomb kernel cut off across the vacuum. The PAW files are O, Cu, C and H. Each energy is the difference of two self-consistent total energies, with and without the hole (ΔSCF). The hole is spherical and has no spin, and the rest of the core is frozen. The runs have no spin. The electron leaves the slab. Our own classical correction turns the thin slab, with a hole in every cell, into a thick solid with one hole. It treats the hole as a charge in a layered dielectric (after Komsa and Pasquarello, Phys. Rev. Lett. 110, 095505, 2013), whose permittivity is the slab's own answer to a field in r²SCAN. With a hole the bands' fillings are held, with few or no empty bands, so VASP's warnings of too few bands and of their order are expected. The energy is minimised until a step gains under 3 meV, or for at most 16 steps (twice, if those still gain over 30), in PBEsol from the ground state's orbitals, and then in each other functional from the last one's. That aims at the state which grows out of the ground state, though where the hole pulls an empty level down, electrons can drift into it. Charges are Bader's, from critic2, and count the hole's own. They're only a rough guide to a shift, since a hole makes its atom's basin swell, and the border between two atoms of one element moves easily. So a species' gain of Bader electrons overstates what the hole draws from the slab, most of all where its atom is bonded to the surface. A bond here is a distance within about 0.4 Å of the sum of two covalent radii.", "scale": "The calculation gives only differences, so each functional is made to match one measured line of each element, which no shift depends on: O 1s at 539.9 eV in H2O gas (as given by Ozaki et al., 2016); C 1s at 290.84 eV in CH4 gas (as given by Wang and Chong, 2025); Cu 2p3/2 at 932.7 eV from the Fermi level in copper (as given by the X-Ray Data Booklet), with HSE06 made to match r²SCAN on Cu(hfac)(vtms) gas instead. ", "known_errors": "Our lab check was on OH, water and small molecules on oxides, half of them on TiO₂. r²SCAN missed 14 measured shifts between two lines of one element in one sample by 0.30 eV on average, or 11% of their mean size (HSE06 by 0.31 eV and PBEsol by 0.29 eV), and by 1.1 at most, and had the right sign in 14 of the 14 of 0.2 eV or more. It missed 4 distances between lines of unlike elements by 0.34 eV on average, or 0.16% (HSE06 by 0.26 eV and PBEsol by 0.53 eV), and by 0.5 at most. That met our own marks. It had no case like this one, with such a species on this sort of substrate, so these values' errors may be larger. A transition metal's own line in a compound is less sure: r²SCAN missed 6 measured shifts of Ti, Cr, Fe and Co between gases by 0.45 eV on average, or 18% (HSE06 by 0.30 eV). The scale of Cu is set in a metallic crystal, and carries over to other materials less well. On such scales r²SCAN's binding energies of gases were off from measurements by -0.1 to +0.1 eV for Sn, -1.2 to -0.3 eV for Ti, -1.1 to -0.3 eV for Cr, +0.3 to +0.4 eV for Fe and +0.2 to +0.9 eV for Co (at most 0.3%), and no other element was tested. A distance between such a line and another element's has that error too, and shifts between like compounds should be surer. On the molecules by which we chose the PAW files, r²SCAN's shifts differed on average from those of all-electron PySCF, whose whole core relaxes, by 0.03 eV for O (2%; 8 molecules; 0.05 eV in the final-state part alone), 0.05 eV for C (1%; 10 molecules; 0.03 eV in the final-state part alone) and 0.09 eV for Cu (16%; 3 molecules; 0.10 eV in the final-state part alone). In tests on a few insulators and semiconductors, a line moved by 0.03 eV on average and 0.16 at most with the holes twice as far apart, at the same coverage (21 holes, in PBEsol); by 0.03 eV on average and 0.10 at most with a thicker slab (9 holes, in PBEsol); by 0.01 eV on average and 0.08 at most with a finer k-mesh (15 holes, in PBEsol); by 0.03 eV on average and 0.13 at most with a cutoff of 600 eV and exact projectors (9 holes, in r²SCAN). Between our thin slabs of one compound, the distance of the substrate's own lines from each other varies by up to about 0.4 eV (0.7 in SrTiO₃). No shift of a surface species from a free molecule was checked against measurements, and such a one also has the error of the face's vacuum level. The lines are for this coverage, and include the field of the species in the other cells. In three PBEsol tests outside metals, a quarter of the coverage moved a line by 0.14 to 0.37 eV, or 14 to 27% of the species' change to the vacuum level. A line also depends on its structure: bonds 0.02 Å shorter moved one molecule's Hf 4f by 0.22 eV.", "doubts_on_the_structure": ["Its slab is in a rearranged form, 0.1 eV below that of the clean face whose lines are given here, and its energy counts from that lower one."], "substrate": {"about": "Its own lines are of a hole on one atom near the clean slab's middle, which is only 4 Å under its outermost atoms, moved by their initial-state shifts to the mean of that element's atoms there.", "binding_energy_eV": {"Cu 2p3/2": {"r²SCAN": 937.39, "HSE06": 937.46, "PBEsol": 937.4}, "O 1s": {"r²SCAN": 535.73, "HSE06": 535.67, "PBEsol": 536.01}}, "standard_deviation_of_those_atoms'_levels_in_r²SCAN_eV": {"Cu": 0.1, "O": 0.0}, "electronic_permittivity_in_the_slab's_middle_in_r²SCAN": 10.0, "change_of_the_vacuum_level_from_the_clean_face's_in_r²SCAN_eV": -0.72}, "lines": [{"line": "O 1s", "atom": "O1", "which_is": "O in MeOH, bonded to H and C, and to Cu of the surface", "atoms_like_it_with_itself": 1, "bond_lengths_ang": {"H": [0.99], "C": [1.45], "surface Cu": [1.92]}, "hydrogen_bonds": ["donated to O, 1.89 Å from the H"], "height_over_the_clean_face's_outermost_heavy_atom_ang": 1.2, "binding_energy_eV": {"r²SCAN": 538.94, "HSE06": 538.95, "PBEsol": 538.97}, "shifts": [{"from": "the substrate's own line", "eV": {"r²SCAN": 3.21, "HSE06": 3.28, "PBEsol": 2.96}, "initial-state_part_in_r²SCAN_eV": 1.21, "final-state_part_in_r²SCAN_eV": 2.0}, {"from": "free MeOH's O bonded to H and C", "eV": {"r²SCAN": -0.16, "HSE06": -0.15, "PBEsol": -0.21}, "initial-state_part_in_r²SCAN_eV": 2.5, "final-state_part_in_r²SCAN_eV": -2.66}], "in_r²SCAN": {"bader_charge_without_and_with_the_hole_e": [-1.21, -0.8], "species'_gain_of_bader_electrons_with_the_hole": 0.25, "correction_for_the_hole's_images_already_included_eV": 2.52}}, {"line": "C 1s", "atom": "C2", "which_is": "C in MeOH, bonded to 3 H and O", "atoms_like_it_with_itself": 1, "bond_lengths_ang": {"H": [1.09, 1.09, 1.09], "O": [1.45]}, "height_over_the_clean_face's_outermost_heavy_atom_ang": 2.1, "doubt": "Its energy was slow to settle, probably as electrons drifted into a level that the hole pulls down. So every functional's value may include some or all of that transfer, and a measured line may be split, or lie higher. ", "binding_energy_eV": {"r²SCAN": 292.02, "HSE06": 292.13, "PBEsol": 291.92}, "shifts": [{"from": "free MeOH's C bonded to 3 H and O", "eV": {"r²SCAN": -0.48, "HSE06": -0.4, "PBEsol": -0.56}, "initial-state_part_in_r²SCAN_eV": 1.44, "final-state_part_in_r²SCAN_eV": -1.92}], "in_r²SCAN": {"bader_charge_without_and_with_the_hole_e": [0.42, -0.62], "species'_gain_of_bader_electrons_with_the_hole": 0.21, "correction_for_the_hole's_images_already_included_eV": 2.7}}, {"line": "Cu 2p3/2", "atom": "Cu3", "which_is": "surface Cu bonded to O, and to O of the species", "atoms_like_it_with_itself": 1, "bond_lengths_ang": {"O": [1.85], "species O": [1.92]}, "height_over_the_clean_face's_outermost_heavy_atom_ang": -0.6, "binding_energy_eV": {"r²SCAN": 937.69, "HSE06": 937.78, "PBEsol": 937.68}, "shifts": [{"from": "the substrate's own line", "eV": {"r²SCAN": 0.3, "HSE06": 0.31, "PBEsol": 0.28}, "initial-state_part_in_r²SCAN_eV": -0.19, "final-state_part_in_r²SCAN_eV": 0.49}], "in_r²SCAN": {"bader_charge_without_and_with_the_hole_e": [0.56, 1.13], "correction_for_the_hole's_images_already_included_eV": 2.15}}], "agreement_of_the_functionals": {"shifts_whose_sign_they_agree_on": 4, "shifts_whose_sign_they_disagree_on": 0, "their_mean_span": "0.14 eV, or 14% of the shifts' mean size"}, "clean_face's_top_atoms'_binding_energies_in_r²SCAN_eV": ["O bonded to 3 Cu, 0.0 Å deep: 535.11", "Cu bonded to 2 O, 0.7 Å deep: 937.66", "O bonded to 4 Cu, 1.1 Å deep: 536.13", "Cu bonded to O, 1.2 Å deep: 937.54", "O bonded to 4 Cu, 2.5 Å deep: 535.58"], "structure": {"about": "In Å, with z along the outward normal. The atoms with lines are numbered, and the rest of the species and the slab's nearest atoms follow.", "cell_ang": [[11.965, 0.0, 0.0], [-5.982, 10.362, 0.0], [0.0, 0.0, 22.0]], "atoms": ["O1 0.00 0.00 0.00", "C2 -0.18 1.11 0.91", "Cu3 0.56 0.28 -1.82", "H -1.02 1.72 0.61", "H -0.34 0.71 1.92", "H 0.73 1.70 0.87", "H -0.85 -0.48 -0.11", "O 1.12 0.34 -3.57", "O -2.15 -1.20 -1.28", "Cu -0.75 -2.10 -2.05", "Cu -2.24 0.46 -2.03", "O 1.16 3.34 -1.24", "Cu -0.42 2.86 -2.00", "Cu -0.41 -0.43 -4.32", "Cu 2.63 2.48 -1.83", "Cu 1.15 2.05 -4.30", "O -2.16 2.30 -2.28", "Cu 2.59 -0.54 -4.28", "Cu 2.51 -2.50 -1.88", "O 0.80 -3.08 -2.27"]}, "run_times": ["the ground state of a slab in VASP, in PBEsol and then r²SCAN and then HSE06, with its answer to a field (102 atoms): 1,907 s on 16 vCPUs (AMD EPYC).", "a core hole of a slab in VASP, in PBEsol and then r²SCAN and then HSE06, 3 runs (102 atoms): 1,380 to 2,499 s each on 16 vCPUs (AMD EPYC, Intel Xeon)."]}